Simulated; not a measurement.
{"formula": "ScHfIn6", "space_group": "P4/mmm", "property": "Bader charges", "method": {"name": "r²SCAN, with Bader's analysis of the density", "program": "our DFT code", "known_error": "In our tests on over 100 crystals, our DFT code's and VASP's mean charges of an element differed by 0.01 e in the median, and by about 0.3 e at most, in perchlorates, where our DFT code's match a calculation with all the electrons."}, "notes": ["Sites are numbered by element in the order of the structure's list, and are given only where an element's atoms differ by 0.05 e or more.", "A Bader charge is not an oxidation state: in a salt it's usually smaller, and in an alloy it also counts how the atoms share the space.", "Our own script averages the atoms' charges, and gives any maximum of the density on a bond between two like atoms of a non-metal or metalloid to those atoms.", "Electrons between the atoms, as in an electride, count as an atom's unless the density has a maximum there.", "The values leave out spin–orbit coupling."], "values": {"mean_charges_e": {"Sc": 1.38, "Hf": 1.12, "In": -0.42}, "charges_of_unlike_sites_e": {"In1": -0.46, "In2": -0.38, "In3": -0.42}, "mean_basin_volumes_Å3": {"Sc": 13.2, "Hf": 18.4, "In": 24.6}}, "structure": {"cell": {"a": 4.48, "c": 8.925}, "sites": [["Sc", "1a", 0, 0, 0], ["Hf", "1b", 0, 0, 0.5], ["In", "1c", 0.5, 0.5, 0], ["In", "1d", 0.5, 0.5, 0.5], ["In", "4i", 0, 0.5, 0.2508]], "relaxed_in": "r²SCAN", "starting_structure": "a calculated one from the Alexandria database"}, "ground_state": {"method": "r²SCAN", "program": "our DFT code", "energy_above_hull_meV_per_atom": 44, "magnetic_order": "none"}, "run_times": {"this_property": ["Our DFT code, r²SCAN single point with Bader charges (8 atoms, 486 k-points): 26 s on 4 vCPUs (AMD EPYC)."]}}